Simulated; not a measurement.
{"subject": "InGaZnO₄ with Zr on 25% of the Ga sites (3.1×10²¹ cm⁻³)", "series": ["Dopants on 25% of the Ga sites of InGaZnO₄ (3.1×10²¹ cm⁻³)", "Zr on Ga in InGaZnO₄"], "host": {"name": "InGaZnO₄", "space_group": "R3m", "conventional_vectors_ang": {"a": [-1.655, 2.867, 0.0], "b": [3.311, 0.0, 0.0], "c": [0.0, 0.0, -25.765]}, "about": "Its lattice was relaxed beforehand in our DFT code, with r²SCAN. It's a crystal with its Ga and Zn in separate layers. Real IGZO has those mixed, and in transistors is mostly amorphous.", "conduction_edge_at": "Γ", "valence_edge_at": "0.33 of the way from Γ to Z"}, "cell": {"about": "One neutral dopant in a periodic cell with the undoped lattice, so the dopants form an ordered array, all of them substitutional, with no pairs, clusters or compensating defects. It doesn't show whether so much can be dissolved, or how much of it would be active in a real sample. In particular, one neutral dopant can't form a negative DX centre by taking another's electron.", "formula": "Zn4In4Ga3O16Zr", "nearest_dopants_apart_ang": 6.6, "vectors_ang": [[-3.311, 5.734, 0.0], [6.621, 0.0, 0.0], [0.0, -3.823, -8.588]]}, "structure": {"method": "r²SCAN in VASP 6.6.1 (our patched build), on a k-mesh of 4×4×4, shifted off Γ, with our own optimiser. PBEsol first relaxed 6 starts with no symmetry in a cell of 63 atoms: the dopant on its site, with its neighbours moved out or in, with a bond broken in either of two ways, and shaken. r²SCAN then relaxed the lowest few there, each with the symmetry that it nearly had, and the best once more with no symmetry and a bond stretched. The lowest, and up to three others that might be lower at this concentration, were then relaxed in this cell. A form with less symmetry is taken only if it's lower by about 0.03 eV. In r²SCAN, a dopant whose valence differs from the replaced atom's began with a moment, and unless one is given lost it, or was lower without it. A hybrid's own relaxation, which wasn't run, might trap a carrier that this leaves free.", "site": "Ga site, beside 5 O", "point_group": "3m", "keeps_the_site's_symmetry": true, "dopant's_move_ang": 0.03, "bonds_ang": ["O 1.977", "O 1.977", "O 1.977", "O 2.047", "O 2.070"], "the_replaced_atom's_bonds_ang": ["O 1.911", "O 1.911", "O 1.911", "O 1.954", "O 1.971"], "atoms_near_the_dopant_ang": ["Zr 0.000 0.000 0.000", "O -1.712 0.988 0.014", "O 1.712 0.988 0.014", "O 0.000 -1.977 0.014", "O 0.000 0.000 2.047", "O 0.000 0.000 -2.070", "Zn -1.698 0.980 -2.571", "Zn 1.698 0.980 -2.571", "Zn 0.000 -1.961 -2.571"]}, "lattice_strain": {"method": "r²SCAN in VASP 6.6.1 (our patched build): the doped cell's stress, less the undoped cell's and corrected for the plane waves' cutoff and the forces left on its atoms, over the host's stiffness. This is the strain that would free the cell, to first order, averaged over the dopant's orientations. It includes the free carriers' own effect. The bands below are at the undoped lattice, and the gap's further change is the undoped host's under this strain, in r²SCAN.", "known_error": "Against measured lattices, for 17 dopants in Si, Ge, diamond, GaAs, GaSb and two oxides, the median error in the strain over the dopants' density was 0.25 Å³, or 9%, with every sign right, which passed our check. In those oxides, Nb's in SrTiO₃ was 1% too large, and Sn's in In₂O₃ 37% too small. It has no layered host.", "mean_linear_strain_percent": 1.454, "by_axis_percent": {"across c": 1.556, "along c": 1.251}, "linear_strain_over_the_dopants'_density_ang3": 4.74, "gap's_further_change_eV": -0.163}, "bands": {"method": "Each method is a self-consistent run in VASP 6.6.1 (our patched build) on the structure above, with a Gaussian smearing of 0.08 eV and no spin–orbit coupling. Our own script unfolds its orbitals by projecting them on the host's Bloch states. A doped cell's band edge is where most of the weight of the host's edge state has gone, so the dopant's own states may lie in the gap beyond it. Where the dopant splits degenerate states, an edge or valley is the mean of those that fold onto one k-point of the cell. Changes are from the same cell with no dopant, and an edge's own shift is against the mean potential at the cores of the host's atoms beyond the dopant's neighbours. A share on an atom is that of the weight within all the atoms' spheres. Carriers count as free where over half of their orbital (or 35%, if that gives a whole number of them) lies on the host's few states nearest the edge, or nearly all on its nearest dozen, and the edge itself holds some. Two filled orbitals that share one such state evenly count as one. The plane waves reach 430 eV, with the PAW files Ga_d_GW, In_d_GW, O_GW, Zn_GW and Zr_sv. The undoped host's Fermi surface for that many carriers comes from fine k-meshes of its primitive cell, in the same method, at 0 K, and gives the rigid bands' values. The unfolded band's shift and slope at 2 pairs of k-points then give the values with the dopant, and those with the same carriers in a uniform background in its place. Those points lie away from the array's Bragg planes, on HSE06's surface for the nearest of 0.5, 1, 2 or 3 carriers in the cell. An ordered array also slows an orbital just by mixing in the host's states that it folds nearby, as a random alloy wouldn't. So the slope is divided by that which the same mixture of up to 14 of the nearest would have in the rigid bands. The Fermi level and the edges keep the array's repulsion between those states, except among nearly level ones, whose mean is taken. The optical mass is ne²/ε₀ωp², with ωp unscreened, so a measured plasma edge lies lower by about √ε∞. It has no enhancement by phonons. None of these functionals has the carriers' dynamical screening, which narrows a real doped crystal's gap, and only the hybrid has part of their exchange. The absorption edge is the lowest vertical transition that the carriers don't block, whether or not it's allowed, with no excitons or band tails. The band that holds no carriers is taken to shift as its edge does. The array folds host states near the conduction edge onto each other, and the dopant's self-consistent potential mixes them. The scattering potential is the root-mean-square matrix element between those that first become nearly level, about 2.69 eV from the edge and 1.12 Å⁻¹ apart, times the cell's volume. Where a second band is nearly level at the same wavevector, the mean includes the element with it too, which may be zero by symmetry. In the Born approximation the rate of scattering between them goes as its square. It isn't a mobility, and says nothing of scattering between other states. It's left out where the dopant mixes them strongly with further levels. Levels are from the doped cell's valence edge, and their ranges are over the k-points that were run. The dopant's own are the states with over a quarter of their weight on it, within the energies that were looked at.", "known_error": "The masses missed our check against measured plasma energies: for 10 pairs of host and dopant, HSE06's median error was 32%, and the meta-GGAs' 19 to 34%. In HSE06, Mo in In₂O₃ got no mass, and counts as a miss. P in Ge was within 1%, Sn in In₂O₃ about 10% too light, C in GaAs 45% too heavy, and Nb in SrTiO₃ 65% too light. Two labs' masses for Al in ZnO themselves differ by a factor of 1.8. The rise of the absorption edge, or of the Fermi level over the valence edge, missed our check: for 10 donors in oxides and GaN, HSE06's was always above the measured one, by a median of 0.24 eV, or 82%, and the meta-GGAs' by 0.23 to 0.29 eV. It had the right order in 39 of the 41 pairs of one lab's samples that differ by over 0.05 eV. The gap's narrowing by carriers missed our check: for Si in β-Ga₂O₃ and Zn in GaAs, HSE06 gave only about 12% of that inferred from measurements, and the meta-GGAs about 5%. In our tests on F in ZnO and Al in Si, a cutoff of 620 eV with finer grids moved the meta-GGAs' change of gap, Fermi level and mass by at most 1%. For Al in 54 atoms of Si, a finer k-mesh moved HSE06's by 3%, 1% and under 1%. The array's shape matters. For 147 dopants in two shapes of cell, scaled to one concentration, r²SCAN's change of gap differed by a median of 0.012 eV (28% of it), and for one in ten by over 0.04 eV, or more than its own size. Between two shapes of cell, for 120 donors and acceptors in r²SCAN, the dopant's effect on the Fermi level differed by a median of 0.006 eV (2% of its depth), and for one in ten by over 0.04 eV (9%). Its effect on the mass differed by under 4% of the mass for nine in ten. ", "HSE06, a screened hybrid": {"k_mesh": "3×3×3, through Γ", "spin": "It was run without spin.", "outcome": "Each dopant gives 1 free electron to the host's conduction band, or 3.1×10²¹ cm⁻³.", "undoped_gap_eV": 2.996, "gap_change_eV": -0.055, "conduction_edge": {"shift_eV": -0.198, "weight_kept_percent": 91, "on_the_dopant_percent": 1.8}, "valence_edge": {"shift_eV": -0.143, "weight_kept_percent": 93, "on_the_dopant_percent": 0.6}, "free_electrons": {"with_the_dopant": {"fermi_level_above_the_conduction_edge_eV": 2.018, "fermi_level_above_the_valence_edge_eV": 4.959, "absorption_edge's_rise_eV": 1.965, "optical_mass_in_electron_masses": 0.594, "unscreened_plasma_energy_eV": 2.67}, "undoped_in_a_uniform_background": {"gap_change_eV": -0.244, "fermi_level_above_the_conduction_edge_eV": 2.116, "absorption_edge's_rise_eV": 1.874, "optical_mass_in_electron_masses": 0.607, "unscreened_plasma_energy_eV": 2.64}, "undoped_with_rigid_bands": {"fermi_level_above_the_conduction_edge_eV": 2.006, "absorption_edge's_rise_eV": 2.008, "optical_mass_in_electron_masses": 0.634, "optical_mass_by_axis": {"across c": 0.532}, "unscreened_plasma_energy_eV": 2.58, "states_at_the_fermi_level_per_eV_cm3": 3.2e+21}}, "band_at_the_fermi_surface": {"slope_over_the_undoped_band's": 1.07, "at_each_pair_of_k_points": [1.06, 1.07], "with_only_the_seven_nearest_put_down_to_the_array": 1.06, "with_the_array's_own_slowing": 0.99, "weight_kept_percent": 90, "on_the_dopant_percent": 1.7, "mostly_in_its_shell": "s", "on_the_replaced_atom_when_undoped_percent": 4.3}, "scattering_potential_for_electrons_eV_ang3": 70.0, "dopant's_own_levels": [{"shell": "d", "lies": "in the conduction band", "mean_eV": 6.42, "range_eV": [5.95, 6.76], "filled_percent": 0, "on_the_dopant_percent": 59}], "energies_looked_at_eV": [-1.1, 6.4], "notes": ["The dopant's effect on the Fermi level's depth is uncertain, as another method's note shows."]}, "r²SCAN, a meta-GGA": {"k_mesh": "6×6×6, shifted off Γ", "spin": "It was run without spin.", "outcome": "Each dopant gives 1 free electron to the host's conduction band, or 3.1×10²¹ cm⁻³.", "undoped_gap_eV": 1.748, "gap_change_eV": 0.211, "conduction_edge": {"shift_eV": 0.07, "weight_kept_percent": 91, "on_the_dopant_percent": 1.7}, "valence_edge": {"shift_eV": -0.141, "weight_kept_percent": 94, "on_the_dopant_percent": 0.6}, "free_electrons": {"with_the_dopant": {"fermi_level_above_the_conduction_edge_eV": 1.892, "fermi_level_above_the_valence_edge_eV": 3.851, "absorption_edge's_rise_eV": 2.105, "optical_mass_in_electron_masses": 0.638, "unscreened_plasma_energy_eV": 2.57}, "undoped_in_a_uniform_background": {"gap_change_eV": -0.003, "fermi_level_above_the_conduction_edge_eV": 1.997, "absorption_edge's_rise_eV": 1.996, "optical_mass_in_electron_masses": 0.653, "unscreened_plasma_energy_eV": 2.55}, "undoped_with_rigid_bands": {"fermi_level_above_the_conduction_edge_eV": 1.979, "absorption_edge's_rise_eV": 1.981, "optical_mass_in_electron_masses": 0.655, "optical_mass_by_axis": {"across c": 0.56}, "unscreened_plasma_energy_eV": 2.54, "states_at_the_fermi_level_per_eV_cm3": 3.4e+21}}, "band_at_the_fermi_surface": {"slope_over_the_undoped_band's": 1.03, "at_each_pair_of_k_points": [1.02, 1.03], "with_only_the_seven_nearest_put_down_to_the_array": 1.02, "with_the_array's_own_slowing": 0.96, "weight_kept_percent": 90, "on_the_dopant_percent": 1.7, "mostly_in_its_shell": "d", "on_the_replaced_atom_when_undoped_percent": 4.3}, "scattering_potential_for_electrons_eV_ang3": 63.0, "dopant's_own_levels": [{"shell": "d", "lies": "in the conduction band", "mean_eV": 5.1, "range_eV": [4.67, 5.55], "filled_percent": 0, "on_the_dopant_percent": 60}], "energies_looked_at_eV": [-1.2, 5.5], "notes": ["The dopant's effect on the Fermi level's depth is uncertain. Against the uniform background it's -0.11 eV by the sampled k-points, but -0.15 eV by the two cells' own k-meshes, of a depth of 1.89 eV."]}, "TASK, a meta-GGA made for band gaps": {"k_mesh": "6×6×6, shifted off Γ", "spin": "It was run without spin.", "outcome": "Each dopant gives 1 free electron to the host's conduction band, or 3.1×10²¹ cm⁻³.", "undoped_gap_eV": 2.669, "gap_change_eV": 0.139, "conduction_edge": {"shift_eV": -0.024, "weight_kept_percent": 91, "on_the_dopant_percent": 1.6}, "valence_edge": {"shift_eV": -0.163, "weight_kept_percent": 94, "on_the_dopant_percent": 0.6}, "free_electrons": {"with_the_dopant": {"fermi_level_above_the_conduction_edge_eV": 1.835, "fermi_level_above_the_valence_edge_eV": 4.643, "absorption_edge's_rise_eV": 1.977, "optical_mass_in_electron_masses": 0.632, "unscreened_plasma_energy_eV": 2.59}, "undoped_in_a_uniform_background": {"gap_change_eV": -0.074, "fermi_level_above_the_conduction_edge_eV": 1.933, "absorption_edge's_rise_eV": 1.862, "optical_mass_in_electron_masses": 0.646, "unscreened_plasma_energy_eV": 2.56}, "undoped_with_rigid_bands": {"fermi_level_above_the_conduction_edge_eV": 1.899, "absorption_edge's_rise_eV": 1.901, "optical_mass_in_electron_masses": 0.652, "optical_mass_by_axis": {"across c": 0.548}, "unscreened_plasma_energy_eV": 2.55, "states_at_the_fermi_level_per_eV_cm3": 3.3e+21}}, "band_at_the_fermi_surface": {"slope_over_the_undoped_band's": 1.03, "at_each_pair_of_k_points": [1.02, 1.04], "with_only_the_seven_nearest_put_down_to_the_array": 1.02, "with_the_array's_own_slowing": 0.95, "weight_kept_percent": 89, "on_the_dopant_percent": 2.1, "mostly_in_its_shell": "d", "on_the_replaced_atom_when_undoped_percent": 4.8}, "dopant's_own_levels": [{"shell": "d", "lies": "in the conduction band", "mean_eV": 5.71, "range_eV": [5.32, 6.29], "filled_percent": 0, "on_the_dopant_percent": 65}], "energies_looked_at_eV": [-1.1, 6.3], "notes": ["The dopant's effect on the Fermi level's depth is uncertain. Against the uniform background it's -0.10 eV by the sampled k-points, but -0.14 eV by the two cells' own k-meshes, of a depth of 1.84 eV."]}, "LAK, a meta-GGA made for gaps and bonding": {"k_mesh": "6×6×6, shifted off Γ", "spin": "It was run without spin.", "outcome": "Each dopant gives 1 free electron to the host's conduction band, or 3.1×10²¹ cm⁻³.", "undoped_gap_eV": 1.981, "gap_change_eV": 0.247, "conduction_edge": {"shift_eV": 0.102, "weight_kept_percent": 91, "on_the_dopant_percent": 1.7}, "valence_edge": {"shift_eV": -0.145, "weight_kept_percent": 94, "on_the_dopant_percent": 0.6}, "free_electrons": {"with_the_dopant": {"fermi_level_above_the_conduction_edge_eV": 1.86, "fermi_level_above_the_valence_edge_eV": 4.088, "absorption_edge's_rise_eV": 2.109, "optical_mass_in_electron_masses": 0.63, "unscreened_plasma_energy_eV": 2.59}, "undoped_in_a_uniform_background": {"gap_change_eV": 0.034, "fermi_level_above_the_conduction_edge_eV": 1.961, "absorption_edge's_rise_eV": 1.998, "optical_mass_in_electron_masses": 0.641, "unscreened_plasma_energy_eV": 2.57}, "undoped_with_rigid_bands": {"fermi_level_above_the_conduction_edge_eV": 1.952, "absorption_edge's_rise_eV": 1.954, "optical_mass_in_electron_masses": 0.642, "optical_mass_by_axis": {"across c": 0.554}, "unscreened_plasma_energy_eV": 2.57, "states_at_the_fermi_level_per_eV_cm3": 3.4e+21}}, "band_at_the_fermi_surface": {"slope_over_the_undoped_band's": 1.02, "at_each_pair_of_k_points": [1.01, 1.02], "with_only_the_seven_nearest_put_down_to_the_array": 1.01, "with_the_array's_own_slowing": 0.95, "weight_kept_percent": 90, "on_the_dopant_percent": 2.0, "mostly_in_its_shell": "d", "on_the_replaced_atom_when_undoped_percent": 4.5}, "dopant's_own_levels": [{"shell": "d", "lies": "in the conduction band", "mean_eV": 5.2, "range_eV": [4.79, 5.7], "filled_percent": 0, "on_the_dopant_percent": 63}], "energies_looked_at_eV": [-1.1, 5.7], "notes": ["The dopant's effect on the Fermi level's depth is uncertain. Against the uniform background it's -0.10 eV by the sampled k-points, but -0.14 eV by the two cells' own k-meshes, of a depth of 1.86 eV."]}}, "repeat_in_a_second_code": {"method": "This case was drawn to be run in PBEsol in both VASP and Quantum ESPRESSO 7.5 (PseudoDojo's norm-conserving potentials, at 90 Ry), on the same structure and k-points. That tests the programs and potentials, and not the functional or our unfolding, since both take VASP's weights. Nor are these strains predictions, as the atoms aren't at rest in PBEsol.", "gap_change_eV": {"VASP": 0.216, "Quantum ESPRESSO": 0.214, "difference_percent": -1}, "conduction_band's_slope_over_the_undoped_one's": {"VASP": 1.032, "Quantum ESPRESSO": 1.032, "difference_percent": 0}, "scattering_potential_for_electrons_eV_ang3": {"VASP": 61, "Quantum ESPRESSO": 60, "difference_percent": -2}, "linear_strain_over_the_dopants'_density_ang3": {"VASP": 4.3, "Quantum ESPRESSO": 4.27, "difference_percent": -1}}, "run_times": ["PBEsol bands of the doped cell in Quantum ESPRESSO (28 atoms): 140 s on 32 vCPUs (Intel Xeon).", "PBEsol bands of the undoped cell in Quantum ESPRESSO (28 atoms): 108 s on 32 vCPUs (Intel Xeon)."]}